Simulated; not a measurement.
{"formula": "Y3Ag2Zn9", "space_group": "Immm", "property": "orbital make-up of the electronic states", "method": {"name": "r²SCAN, with Löwdin's projections of the states", "program": "our DFT code", "known_error": "In our tests on 61 crystals, our DFT code and VASP agreed within 0.05 eV on a centre and 1 point on a share nine times in ten, but another choice of orbitals often changes a share by 10 to 60% of itself, and typically moves a centre by 0.1 eV, or by 0.3 for an early metal's d and 0.7 for a metal's p."}, "notes": ["Our DFT code projects the states on free atoms' orbitals, made orthogonal by Löwdin's method, and our own script averages over energy, so counts and shares are approximate.", "A shell's centre is the mean energy of the middle 80% of its filled states, over all its element's atoms, and its marks are the means around their 10% and 90% points. Its count includes its share of the bonds, so a formally empty shell has one too.", "In our tests against measurement (in arXiv:1505.05245 and arXiv:2007.11150), r²SCAN put the d states of Zn and Cd 1.6 to 3.2 eV too high.", "Energies are from the Fermi level, and states are counted down to −12 eV, or −17 for Y 4d and Zn 3d. A shell may have gaps between its marks, so its centre is a mean and needn't be a level. Weight in a distant band can pull a mark far out, and the centre too.", "Densities of states are of both spins, and are converged to about 5%, except beside narrow peaks and in dips. Those at the Fermi level are averaged over about 0.1 eV, so beside a steep edge they take in its tail.", "The d shell of Y is wide enough to take in part of the neighbours' states, so its weight in the filled states and at the Fermi level can be too high."], "caution": "Some of these results are doubtful; see the notes after them.", "values": {"filled_shells": {"Y 4d": {"electrons_per_atom": 2.7, "centre_eV": -2.1, "lower_mark_eV": -6.3, "upper_mark_eV": -0.2}, "Ag 4d": {"electrons_per_atom": 9.8, "centre_eV": -5.21, "lower_mark_eV": -6.4, "upper_mark_eV": -4.3}, "Zn 3d": {"electrons_per_atom": 10.0, "centre_eV": -7.48, "lower_mark_eV": -7.9, "upper_mark_eV": -6.9}}, "states_at_the_fermi_level_per_eV_per_atom": 0.43, "mean_states_per_eV_per_atom_in_ranges_from_the_fermi_level": {"−1.5 to 0 eV": 0.46, "−0.3 to 0 eV": 0.47, "0 to 0.3 eV": 0.46, "0 to 1.5 eV": 0.37}, "shares_at_the_fermi_level_percent": {"Y 4d": 57, "Ag 4d": 1, "Zn 3d": 1, "the rest": 41}, "states_at_the_fermi_level_per_eV_per_atom_of_its_element": {"Y 4d": 1.14, "Ag 4d": 0.044, "Zn 3d": 0.009}}, "structure": {"cell": {"a": 4.381, "b": 8.708, "c": 13.153}, "sites": [["Y", "2a", 0, 0, 0], ["Y", "4i", 0, 0, 0.2939], ["Ag", "4h", 0, 0.1856, 0.5], ["Zn", "2d", 0.5, 0, 0.5], ["Zn", "8l", 0, 0.2817, 0.1376], ["Zn", "8l", 0, 0.3593, 0.3367]], "relaxed_in": "r²SCAN", "starting_structure": "a calculated one from the Alexandria database"}, "ground_state": {"method": "r²SCAN", "program": "our DFT code", "energy_above_hull_meV_per_atom": 6, "magnetic_order": "none"}, "notes_on_the_results": {"notes": ["Within 1.5 eV of the Fermi level the density of states, per eV and atom and averaged over about 0.1 eV, is highest (0.57) at −0.80 eV. It stays above half of that from −1.83 to +1.13 eV, which reaches beyond those 1.5 eV. Within 1.5 eV of the Fermi level it is lowest (0.28) at +1.20 eV.", "The rest of the states lies in shells that aren't named, such as most elements' outer s, or in no orbital, as between the atoms. At the Fermi level it is so large that the named shells are a poor description. Most metals' empty p shells aren't projected on, so their neighbours' counts and shares take in part of that weight."]}, "run_times": {"this_property": ["Our DFT code, r²SCAN single point with density of states (14 atoms, 9×9×9 k-mesh, 17×17×17 k-mesh for the density of states): 1.8 min on 16 vCPUs (AMD EPYC)."]}}